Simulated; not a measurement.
{"formula": "MgTiN2", "space_group": "R-3m", "property": "Seebeck coefficient against doping and temperature", "of": {"carriers": "holes"}, "method": {"name": "Boltzmann equation at a constant relaxation time, on r²SCAN's bands with spin–orbit coupling", "program": "The DFT code and BoltzTraP2 26.3.1", "known_error": "In our tests on 18 doped crystals with gaps under 1 eV in r²SCAN, it missed 76 measured coefficients by 24 μV/K in the median, and nine in ten by under 100."}, "notes": ["Each mass is that of one parabolic band with as many holes and the same conductivity or Seebeck coefficient. Those are of the holes alone, and count the undoped crystal's own among them.", "The values without an axis are for grains of all orientations side by side.", "While one sign of carrier conducts, the coefficient depends on how the relaxation time changes with energy, and not on its length. The second set of values has scattering in proportion to the density of states, which in doped crystals missed measurements by more, nearly always falling short, and sometimes had the wrong sign.", "Doping only moves the Fermi level in the static crystal's bands, which is crude at 10²¹ per cm³. Phonon drag and polarons are left out, and whether the crystal can be so doped or so heated isn't calculated."], "caution": "Some of these results are doubtful; see the notes after them.", "values": {"net_doping_per_cm3": [1e+18, 1e+19, 1e+20, 1e+21], "seebeck_coefficient_microvolt_per_K": {"300 K": [491, 297, 126, 58], "600 K": [541, 400, 216, 104], "900 K": [36, 371, 286, 141]}, "seebeck_coefficient_with_scattering_by_density_of_states_microvolt_per_K": {"300 K": [420, 231, 81, 3], "600 K": [483, 324, 140, 28], "900 K": [69, 306, 193, 61]}, "seebeck_coefficient_by_axis_microvolt_per_K": {"a": {"300 K": [491, 297, 125, 47], "600 K": [546, 395, 208, 94], "900 K": [82, 377, 276, 133]}, "c": {"300 K": [488, 295, 131, 105], "600 K": [494, 456, 283, 147], "900 K": [-155, 335, 354, 173]}}, "conductivity_over_relaxation_time_1e18_per_ohm_m_s": {"300 K": [0.055, 0.55, 5.4, 36], "600 K": [0.054, 0.5, 4.8, 36], "900 K": [0.29, 0.52, 4.2, 35]}, "conductivity_over_relaxation_time_by_axis_1e18_per_ohm_m_s": {"a": {"300 K": [0.076, 0.76, 7.4, 44], "600 K": [0.072, 0.68, 6.5, 44], "900 K": [0.35, 0.67, 5.5, 43]}, "c": {"300 K": [0.013, 0.13, 1.2, 20], "600 K": [0.016, 0.14, 1.4, 21], "900 K": [0.17, 0.22, 1.7, 21]}}, "undoped_seebeck_coefficient_microvolt_per_K": {"300 K": -48, "600 K": -41, "900 K": -43}, "undoped_seebeck_coefficient_with_scattering_by_density_of_states_microvolt_per_K": {"300 K": 268, "600 K": 78, "900 K": 4}, "undoped_seebeck_coefficient_by_axis_microvolt_per_K": {"a": {"300 K": 108, "600 K": 40, "900 K": 5}, "c": {"300 K": -760, "600 K": -397, "900 K": -226}}, "undoped_conductivity_over_relaxation_time_1e18_per_ohm_m_s": {"300 K": 1.5e-05, "600 K": 0.02, "900 K": 0.29}, "undoped_conductivity_over_relaxation_time_by_axis_1e18_per_ohm_m_s": {"a": {"300 K": 1.8e-05, "600 K": 0.024, "900 K": 0.35}, "c": {"300 K": 7.8e-06, "600 K": 0.011, "900 K": 0.18}}, "undoped_carriers_of_each_sign_per_cm3": {"300 K": 130000000000000.0, "600 K": 1.9e+17, "900 K": 3.1e+18}, "fermi_level_below_the_valence_band_top_eV": {"300 K": [-0.07, -0.01, 0.08, 0.27], "600 K": [-0.22, -0.1, 0.04, 0.25], "900 K": [-0.29, -0.21, -0.02, 0.22]}, "conductivity_mass_in_electron_masses": {"300 K": [0.51, 0.51, 0.53, 0.78], "600 K": [0.57, 0.57, 0.59, 0.78], "900 K": [0.65, 0.65, 0.67, 0.8]}, "seebeck_mass_in_electron_masses": {"300 K": [0.98, 0.99, 1.0, 2.0], "600 K": [1.1, 1.1, 1.2, 1.9], "900 K": [1.4, 1.4, 1.4, 1.9]}, "highest_power_factor_over_relaxation_time_1e10_W_per_m_K2_s": {"300 K": 12, "600 K": 39, "900 K": 71}, "doping_at_that_power_factor_per_cm3": {"300 K": 1e+21, "600 K": 1e+21, "900 K": 1e+21}, "seebeck_coefficient_at_that_power_factor_microvolt_per_K": {"300 K": 58, "600 K": 104, "900 K": 141}, "with_a_coefficient_of_at_least_100_microvolt_per_K": {"highest_power_factor_over_relaxation_time_1e10_W_per_m_K2_s": {"300 K": 8.5}, "doping_at_that_power_factor_per_cm3": {"300 K": 9e+19}, "seebeck_coefficient_at_that_power_factor_microvolt_per_K": {"300 K": 131}}, "gap_of_these_bands_eV": 0.63}, "structure": {"cell": {"a": 3.01, "c": 14.938}, "sites": [["Mg", "3a", 0, 0, 0], ["Ti", "3b", 0, 0, 0.5], ["N", "6c", 0, 0, 0.2431]], "relaxed_in": "r²SCAN", "starting_structure": "a calculated one from the Materials Project"}, "ground_state": {"method": "r²SCAN", "program": "dft", "energy_above_hull_meV_per_atom": 0, "magnetic_order": "none"}, "notes_on_the_results": {"notes": ["The undoped crystal's own electrons and holes change the coefficient by 10 μV/K or more up to 10¹⁸ per cm³ at 600 K and up to 10¹⁹ at 900 K, and the second set's often at heavier doping and lower temperature too. Those values hang on the gap, and on giving electrons and holes the same relaxation time. r²SCAN usually makes a gap too narrow. HSE06 gives these bands a gap of 1.27 eV.", "The bands have a gap of 0.63 eV, against a gap of 0.64 eV without spin–orbit coupling.", "Within 0.3 eV of their top, the valence bands have maxima at Γ (one valley), at Γ (one valley, 0.02 eV lower) and at a point near k = (0.03, 0.02, 0.01) (one valley, 0.29 eV lower). Here k is in the reciprocal axes of the conventional cell. Valleys with a barrier of under 15 meV between them count as one. Where two bands cross, the interpolation can make the crossing look like a valley.", "The sums count the calculated bands' states within 1.2 eV of the band edges, with BoltzTraP2's limit on the Fermi function's argument (fd._FD_XMAX) set to 60. For the second set, our script finds the mean squared velocity at each energy in bins of 0.005 meV, on up to eight randomly shifted k-meshes.", "BoltzTraP2 interpolated the bands from 337 k-points that symmetry leaves distinct, and misses further points near the edges by about 2 meV. As a check, the sums were repeated with those further points in the interpolation, with other random shifts. That changes the given tables of Seebeck coefficients and conductivities by 4% or less, with a coefficient's size taken as at least 86 μV/K and at most 500.", "The undoped values hang on the gap, and the coefficient above all on the assumption that electrons and holes have the same relaxation time. At 300, 600 and 900 K the two sets disagree even in its sign, so the bands alone don't settle it. At 300 K they hold only for a perfect crystal, since a real one's defects can outnumber so few carriers.", "The highest power factor is sought among the dopings of 10¹⁷ to 10²¹ per cm³ that give the coefficient the carriers' own sign, and leave the Fermi level within 0.5 eV of the gap. At 300, 600 and 900 K it is still rising at one of those limits. At 300 K its coefficient is under 100 μV/K in size, so the carriers' own conduction of heat would leave a poor thermoelectric.", "The remaining notes are on the crystal's structure and ground state.", "Learned potentials relaxed some other structures of this formula and put them higher, and DFT didn't calculate them, so one may still be lower.", "At its size, the gap in r²SCAN is typically 20 to 40% too narrow, by our tests, and can be under half the real one."]}, "run_times": {"this_property": ["r²SCAN+SOC single point with band energies, 3 runs (4 atoms, 500 k-points): from 10 s (bands at 142 k-points) to 24 s (bands at 137 k-points) on 4 vCPUs, summing to 46 s.", "BoltzTraP2, band interpolation and Boltzmann transport, 2 runs (4 atoms, 5 bands): 11 s (337 irreducible k-points) and 18 s (377 irreducible k-points) on 4 vCPUs (AMD EPYC).", "BoltzTraP2, band interpolation and search for valleys (4 atoms, 5 bands, 337 irreducible k-points): 10 s on 4 vCPUs (Intel Xeon).", "Together these used 5.7 vCPU-minutes."]}}